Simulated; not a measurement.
{"stack_from_the_bottom_up": "Al3Sc(111) | about 3 N atoms per nm² | Al3Sc(111)", "subject": "The electrical resistance and the adhesion of a join that holds foreign atoms, such as an etch, a precursor or the air leaves, as at the floor of a via in a chip's wiring.", "series": ["Conductors on both sides of about 3 N atoms per nm² (what changes is the conductor)", "N between two crystals of Al3Sc(111) (what changes is its amount)", "About 3 foreign atoms per nm² between two crystals of Al3Sc(111) (what changes is their element)"], "method": {"structure": "Plane-wave PAW r²SCAN in our DFT code, at 0 K, with a smooth cutoff centred on 510 eV and no spin–orbit coupling. The slab has 123 atoms and 87 Å², with vacuum beyond it and a dipole correction. Its crystals share one plane lattice, at which each bulk was relaxed along the normal. Each lead's outer planes keep that bulk's spacing, and the upper ones move as one block. The rest was relaxed with 12 k-points in the plane and 0.2 eV of Gaussian smearing, without spin.", "search": "The learned potentials PET-MAD-XS and PET-MAD proposed forms, in 990 relaxations and short anneals. Those varied each crystal's translation and twin, the foreign atoms' places, those of a compound's unlike atoms, and the number of each lead's atoms at its face (by whole formula units), which come from or go to its bulk. 4 of 4 independent searches ended within 0.01 J/m² of PET-MAD's lowest. r²SCAN relaxed 12 forms, and the lowest that kept both leads' crystals whole is given. The faces, their orientation and the repeat were chosen, and the foreign atoms were kept at the join and from forming a gas's molecules, so their loss wasn't tried.", "resistance": "Landauer transmission at zero bias between two semi-infinite perfect crystals, from plane-wave PAW DFT in our DFT code, in r²SCAN, PBEsol and LAK (the meta-GGA of Lebeda, Aschebrock and Kümmel), all on one structure. The junction's potential comes from a slab of 219 atoms, with about 15 Å or more of each crystal, k-points that span 38 Å or more, a Gaussian smearing of 0.1 eV and no search for lower electronic states. Each crystal's potential comes from a bulk run of its own. The plane waves fade out smoothly around 510 eV in r²SCAN, 480 eV in PBEsol and 570 eV in LAK. The conductance per area, G, is averaged over the electrons' energies at 300 K, with the atoms at rest, and is summed over 74 inequivalent k-points in r²SCAN, on a fixed mesh of 12×12. With G₁ and G₂ the perfect crystals' ballistic conductances, the specific resistance is 1/G − (1/G₁ + 1/G₂)/2, a formula that takes the arriving electrons' directions to be randomised. 1 fΩ m² is 10⁻¹⁵ Ω m².", "adhesion": "The work of separation is the least that was found for a cut at the join, with the foreign atoms free to take any place on either face, so a fast crack may need more. The leads' atoms only relax after each such move, though that can rebuild a face. None comes from or goes to the bulk on parting, so the faces keep any vacancies of the join. The potentials relaxed 701 partings, and r²SCAN their best 6. Those came from two independent searches, whose works agreed within 0.01 J/m². They tried other places for the foreign atoms only in cuts that ran among them or within about a plane of the nearest, though then from any depth, and only relaxed the other cuts. Each half keeps the stack's plane lattice, and was shaken and relaxed by r²SCAN, with no other search for reconstructions. The energies are single points with 22 k-points and 0.15 eV of smearing, extrapolated to none, each with a search for lower electronic states, which tries other magnetic orders in r²SCAN only. PBEsol and RPBE use r²SCAN's structures, scaled evenly to their own mean volume of the two leads."}, "checks_and_errors": {"resistance": "This method missed its lab check. On sharp joins of 27 pairs of elemental metals, the main method differed from the resistances measured in cold, mostly sputtered multilayers by a factor of 1.8 on average, with 16 too high, and several off by over threefold. A magnet counted by a quarter of the sum of its two spins' resistances. Without the 4 pairs that mix most in those samples the mean factor was 1.6. Where two pairs' measurements differ by over 75%, it ordered them rightly 83% of the time. Through a layer of h-BN it was many orders of magnitude under the one measurement, whose transferred sheet may not have been in clean contact. We found no usable measurement for a conducting liner, a residue or a compound's join. As a second code, SIESTA with TBtrans repeated 88 of our smaller junctions in PBEsol, on the same structures and by the same formula. Of those, 53 had a liner or residue, and 81 were drawn at random. It gave no result on 2 more. It hadn't finished 2 more. Our DFT code's whole resistance differed from SIESTA's by a median 1.9%, and by at most 17%.", "adhesion": "Works of adhesion missed our lab check, on 12 similar pairs, nearly all with Cu. Clean cells at 0 K differed from the measurements, most of which were made hot, by 99% of their size on average (10 too high).", "our_tests_of_these_stacks": "In 12 stacks, longer leads with refined k-points moved the resistance by under 4%, but by 9% through graphene. In eight, denser k-points moved the work by under 1%. The structure is far less sure. Nearly tied forms have differed twofold in resistance. In ten such joins a repeat of 1.6 to 2 times the area, with nearly the same amount, changed the resistance by a median 11% and by up to 33%. It changed the work by a median 11% and by up to 43%, except that the weakest join's doubled. Those changes include any misses of the searches. In 12 drawn at random, a search of twice the effort from another seed ended over 0.01 J/m² lower twice and higher twice, by up to 0.09 J/m² (about 4% of a typical work). ", "limits": "A join with foreign atoms is in the lowest form that was found with the conductors' faces free to rearrange, and not as a process would leave it. Leads of one conductor are aligned or twinned, so their clean join has no ordinary grain boundary and little or no resistance, whereas two conductors' has its own. The repeat is too small for wide islands. Semilocal functionals can make an oxide or a halide conduct too well."}, "layers_in_r²SCAN": {"lower Al3Sc": {"crystal": "L12", "surface_cells": 3, "principal_strains_in_the_plane_percent": [0.0, 0.0], "strain_along_the_normal_percent": 0.0}, "N": {"atoms": {"N": 3}, "atoms_per_nm2": 3.5, "range_of_their_heights_A": 0.03}, "upper Al3Sc": {"crystal": "L12", "surface_cells": 3, "principal_strains_in_the_plane_percent": [0.0, 0.0], "strain_along_the_normal_percent": 0.0, "least_angle_between_its_closest_rows_and_those_of_the_crystal_below_deg": 0, "orientation": "the lower lead's, turned by 180° about the normal"}, "the_conductor's_atoms_at_the_join_beyond_two_perfect_faces": 0}, "resistance": {"by_method": {"r²SCAN": {"specific_resistance_fOhm_m2": 1.7, "conductance_per_fOhm_m2": 0.2815, "perfect_crystal's_ballistic_conductance_per_fOhm_m2": 0.54, "percent_of_channels_reflected": 47.8, "change_in_the_resistance_on_every_other_k_point_percent": 3.3}, "PBEsol": {"specific_resistance_fOhm_m2": 1.69, "conductance_per_fOhm_m2": 0.283, "perfect_crystal's_ballistic_conductance_per_fOhm_m2": 0.541, "percent_of_channels_reflected": 47.7, "change_in_the_resistance_on_every_other_k_point_percent": 1.6}, "LAK": {"specific_resistance_fOhm_m2": 1.71, "conductance_per_fOhm_m2": 0.281, "perfect_crystal's_ballistic_conductance_per_fOhm_m2": 0.54, "percent_of_channels_reflected": 47.9, "change_in_the_resistance_on_every_other_k_point_percent": 2.0}}, "range_across_methods_as_percent_of_their_mean": 1.1, "what_it_adds_to_a_via_of_10_by_10_nm_in_r²SCAN_ohm": 17.0}, "adhesion": {"the weakest cut": {"work_of_separation_J_m2": {"r²SCAN": 2.43, "PBEsol": 2.64, "RPBE": 1.95}, "N_atoms_on_each_half": {"lower": 0, "upper": 3}, "outer_layers_of_each_relaxed_half_ending_at_its_face": {"lower": "9 Al + 3 Sc / 9 Al + 3 Sc", "upper": "9 Al + 3 Sc / 9 Al + 3 N + 3 Sc (over 1.1 Å)"}, "work_functions_of_the_parted_faces_in_r²SCAN_eV": {"lower half": 4.31, "upper half": 4.36}}}, "other_low_forms": [{"r²SCAN_energy_over_the_given_form_J_m2": 0.006, "r²SCAN_specific_resistance_fOhm_m2": 1.53}, {"upper_lead's_orientation": "turned by 180° about the normal from the given form's", "r²SCAN_energy_over_the_given_form_J_m2": 0.014, "r²SCAN_specific_resistance_fOhm_m2": 1.18}], "with_copper_for_comparison": {"Cu(111) | about 3 N atoms per nm² | Cu(111)": {"specific_resistance_fOhm_m2": {"r²SCAN": 0.542, "PBEsol": 0.532, "LAK": 0.56}, "work_of_separation_J_m2": {"r²SCAN": 2.88, "PBEsol": 3.02, "RPBE": 1.98}}}, "bonds_and_charges_in_r²SCAN": {"N": {"its_atoms": {"N": {"atoms": 3, "mean_bader_charge_e": -2.6}}, "their_neighbours": {"N-N": {"shortest_A": 2.85}, "N-Al": {"shortest_A": 1.99, "within_2.3_A": {"for_each_atom": 4.0, "mean_A": 2.03}}, "N-Sc": {"shortest_A": 2.15, "within_2.59_A": {"for_each_atom": 2.0, "mean_A": 2.17}}}, "the_leads'_atoms_that_it_touches_beyond_that_range": {"Al": {"atoms": 10, "mean_bader_charge_e": 0.36}, "Sc": {"atoms": 4, "mean_bader_charge_e": 1.42}}}, "the leads' deeper relaxed planes": {"lower Al3Sc": {"Al": {"atoms": 18, "mean_bader_charge_e": -0.43}, "Sc": {"atoms": 6, "mean_bader_charge_e": 1.28}}, "upper Al3Sc": {"Sc": {"atoms": 6, "mean_bader_charge_e": 1.28}, "Al": {"atoms": 18, "mean_bader_charge_e": -0.44}}}, "net_bader_charge_e_per_nm2": {"N": -9.0}}, "notes": ["From the bottom up, the repeat's layers of atoms around the N are 9 Al + 3 Sc / 9 Al + 3 Sc / 3 N / 9 Al + 3 Sc / 9 Al + 3 Sc, with 2.4, 1.3, 1.1 and 2.4 Å between their mean heights. The plane there that the fewest bonds between the leads' atoms cross has 97% as many as in the lower crystal, counting a bond as fading from 2.98 to 3.32 Å."], "structure": {"about": "The relaxed slab. Its first 24 atoms and its next 24 are perfect crystal, which the lower and the upper lead continue.", "cell_A": [[10.0101, 0.0, 0.0], [-5.005, 8.669, 0.0], [0.0, 0.0, 35.0]], "atoms_A": [["Al", -1.668, 5.779, 8.859], ["Al", 3.337, 2.89, 8.859], ["Al", 8.342, 0.0, 8.859], ["Al", 0.834, 1.445, 8.859], ["Al", 0.834, 7.224, 8.859], ["Al", 5.839, 4.334, 8.859], ["Al", 0.834, 4.334, 8.859], ["Al", 5.839, 1.445, 8.859], ["Al", -4.171, 7.224, 8.859], ["Sc", -1.668, 2.89, 8.859], ["Sc", 3.337, 0.0, 8.859], ["Sc", 3.337, 5.779, 8.859], ["Al", 1.668, 0.0, 6.5], ["Al", 1.668, 5.779, 6.5], ["Al", 6.673, 2.89, 6.5], ["Al", -0.834, 4.334, 6.5], ["Al", 4.171, 1.445, 6.5], ["Al", 4.171, 7.224, 6.5], ["Al", -0.834, 7.224, 6.5], ["Al", 4.171, 4.334, 6.5], ["Al", -0.834, 1.445, 6.5], ["Sc", -3.337, 5.779, 6.5], ["Sc", 1.668, 2.89, 6.5], ["Sc", 6.673, 0.0, 6.5], ["Sc", 6.649, 5.8, 25.494], ["Sc", 6.649, 0.02, 25.494], ["Sc", 1.644, 2.91, 25.494], ["Al", 4.146, 4.355, 25.494], ["Al", -0.859, 7.245, 25.494], ["Al", 9.151, 1.465, 25.494], ["Al", 4.146, 7.245, 25.494], ["Al", 4.146, 1.465, 25.494], ["Al", -0.859, 4.355, 25.494], ["Al", 6.649, 2.91, 25.494], ["Al", 1.644, 5.8, 25.494], ["Al", 1.644, 0.02, 25.494], ["Sc", 9.985, 0.02, 27.853], ["Sc", 4.98, 2.91, 27.853], ["Sc", -0.025, 5.8, 27.853], ["Al", 2.478, 7.245, 27.853], ["Al", 2.478, 1.465, 27.853], ["Al", 7.483, 4.355, 27.853], ["Al", 7.483, 1.465, 27.853], ["Al", 2.478, 4.355, 27.853], ["Al", -2.527, 7.245, 27.853], ["Al", 4.98, 5.8, 27.853], ["Al", 4.98, 0.02, 27.853], ["Al", -0.025, 2.91, 27.853], ["Al", -1.674, 5.813, 15.967], ["Al", 3.309, 2.88, 15.973], ["Al", 8.53, 0.005, 16.004], ["Al", 0.869, 1.521, 15.988], ["Al", 0.794, 7.06, 15.984], ["Al", 5.753, 4.313, 15.987], ["Al", 0.799, 4.294, 15.969], ["Al", 5.773, 1.588, 15.952], ["Al", -4.131, 7.257, 15.964], ["Sc", 8.242, 2.918, 15.945], ["Sc", 3.446, -0.002, 15.877], ["Sc", 3.322, 5.789, 15.986], ["Al", 1.681, 0.006, 13.62], ["Al", 1.683, 5.778, 13.59], ["Al", 6.66, 2.889, 13.575], ["Al", -0.841, 4.312, 13.598], ["Al", 4.174, 1.459, 13.57], ["Al", 4.178, 7.225, 13.605], ["Al", -0.831, 7.196, 13.572], ["Al", 4.158, 4.358, 13.596], ["Al", -0.816, 1.458, 13.628], ["Sc", -3.337, 5.767, 13.587], ["Sc", 1.682, 2.897, 13.564], ["Sc", 6.683, -0.002, 13.685], ["Al", -0.01, 2.887, 11.224], ["Al", 5.021, -0.004, 11.227], ["Al", 5.0, 5.784, 11.228], ["Al", -2.496, 7.228, 11.221], ["Al", 2.505, 4.344, 11.216], ["Al", 7.509, 1.439, 11.242], ["Al", 2.509, 1.441, 11.213], ["Al", 2.506, 7.228, 11.248], ["Al", -2.506, 4.331, 11.215], ["Sc", 0.008, 0.003, 11.267], ["Sc", 0.001, 5.768, 11.252], ["Sc", 4.999, 2.897, 11.243], ["Sc", 6.642, 5.717, 18.452], ["Sc", 6.639, 0.027, 18.261], ["Sc", 1.687, 2.981, 18.558], ["Al", 4.17, 4.375, 18.368], ["Al", -0.835, 7.199, 18.319], ["Al", -0.852, 1.465, 18.326], ["Al", 4.15, 7.25, 18.335], ["Al", 4.162, 1.497, 18.327], ["Al", -0.853, 4.327, 18.364], ["Al", 6.627, 2.898, 18.36], ["Al", 1.676, 5.831, 18.36], ["Al", 1.663, 0.01, 18.325], ["Sc", 0.006, 0.024, 20.675], ["Sc", 4.961, 2.919, 20.712], ["Sc", -0.02, 5.781, 20.701], ["Al", 2.47, 7.28, 20.717], ["Al", 2.507, 1.437, 20.802], ["Al", 7.478, 4.314, 20.786], ["Al", 7.462, 1.463, 20.722], ["Al", 2.495, 4.394, 20.83], ["Al", -2.503, 7.242, 20.76], ["Al", 4.975, 5.803, 20.777], ["Al", 4.96, 0.018, 20.719], ["Al", -0.047, 2.906, 20.806], ["Sc", 8.31, 2.9, 23.116], ["Sc", 3.312, 5.82, 23.123], ["Sc", 3.32, 0.011, 23.109], ["Al", 5.816, 1.454, 23.109], ["Al", 0.81, 4.361, 23.13], ["Al", -4.191, 7.246, 23.114], ["Al", 5.814, 4.356, 23.126], ["Al", 0.815, 7.252, 23.11], ["Al", 0.81, 1.457, 23.118], ["Al", 8.314, 0.025, 23.106], ["Al", 3.319, 2.913, 23.132], ["Al", -1.689, 5.792, 23.12], ["N", 2.489, 1.446, 17.23], ["N", -2.512, 7.263, 17.203], ["N", -0.005, 2.927, 17.23]]}, "run_times": ["r²SCAN relaxation of a bulk crystal, in our DFT code (4 atoms): 11 s on 16 vCPUs (AMD EPYC).", "r²SCAN relaxation of the bulk crystals on their common plane lattice, in our DFT code (4 atoms): 20 s on 16 vCPUs (AMD EPYC).", "search for the stack's forms with the learned potentials PET-MAD-XS and PET-MAD, 4 runs (123 atoms): 1,470 to 2,291 s each on 16 vCPUs (AMD EPYC).", "r²SCAN relaxation of the stack, in our DFT code, 12 runs (123 atoms): 228 to 1,255 s each on 16 vCPUs (AMD EPYC, Intel Xeon).", "r²SCAN single point, in our DFT code, 3 runs (123 atoms): 568 to 938 s each on 32 vCPUs (AMD EPYC, Intel Xeon).", "search for the weakest cut with the learned potentials PET-MAD-XS and PET-MAD, 2 runs (123 atoms): 264 to 274 s each on 16 vCPUs (AMD EPYC).", "r²SCAN relaxation of one of the parted halves, in our DFT code, 12 runs (60 to 63 atoms): 38 to 248 s each on 16 vCPUs (AMD EPYC, Intel Xeon).", "r²SCAN single point, in our DFT code, 2 runs (60 to 63 atoms): 364 to 378 s each on 16 vCPUs (AMD EPYC).", "PBEsol relaxation of a bulk crystal, in our DFT code (4 atoms): 15 s on 16 vCPUs (AMD EPYC).", "PBEsol single point, in our DFT code, 2 runs (60 to 63 atoms): 163 to 292 s each on 16 vCPUs (AMD EPYC, Intel Xeon).", "RPBE relaxation of a bulk crystal, in our DFT code (4 atoms): 18 s on 16 vCPUs (AMD EPYC).", "RPBE single point, in our DFT code, 2 runs (60 to 63 atoms): 312 to 343 s each on 16 vCPUs (AMD EPYC, Intel Xeon).", "PBEsol single point, in our DFT code (123 atoms): 178 s on 32 vCPUs (AMD EPYC).", "RPBE single point, in our DFT code (123 atoms): 350 s on 32 vCPUs (Intel Xeon).", "r²SCAN transmission in our DFT code, 4 runs (219 atoms): 911 to 15,530 s each on 32 vCPUs (AMD EPYC, Intel Xeon).", "PBEsol transmission in our DFT code (219 atoms): 1,003 s on 32 vCPUs (AMD EPYC).", "LAK transmission in our DFT code (219 atoms): 3,617 s on 32 vCPUs (Intel Xeon)."]}